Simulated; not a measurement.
{"formula": "Y2Co15Cu2", "space_group": "R-3m", "property": "Bader charges", "method": {"name": "r²SCAN, with Bader's analysis of the density", "program": "our DFT code", "known_error": "In our tests on over 100 crystals, our DFT code's and VASP's mean charges of an element differed by 0.01 e in the median, and by about 0.3 e at most, in perchlorates, where our DFT code's match a calculation with all the electrons."}, "notes": ["Sites are numbered by element in the order of the structure's list, and are given only where an element's atoms differ by 0.05 e or more.", "A Bader charge is not an oxidation state: in a salt it's usually smaller, and in an alloy it also counts how the atoms share the space.", "Our own script averages the atoms' charges, and gives any maximum of the density on a bond between two like atoms of a non-metal or metalloid to those atoms.", "Electrons between the atoms, as in an electride, count as an atom's unless the density has a maximum there.", "The remaining notes are on the crystal's structure and ground state.", "r²SCAN puts the magnetic metals Cr, Fe and Co too low in energy beside many of their compounds, so one that has been made can seem unstable, most of all where that element is among its competing phases.", "r²SCAN can give a metal moments that are too large, or that the real one lacks, and can choose the wrong order."], "structure": {"cell": {"a": 8.349, "c": 12.054}, "sites": [["Y", "6c", 0, 0, 0.3387], ["Co", "9d", 0.5, 0, 0.5], ["Co", "18f", 0.2882, 0, 0], ["Co", "18h", 0.1669, 0.8331, 0.4907], ["Cu", "6c", 0, 0, 0.0983]], "relaxed_in": "r²SCAN", "starting_structure": "a calculated one from the Alexandria database"}, "values": {"mean_charges_e": {"Y": 1.72, "Co": -0.21, "Cu": -0.14}, "charges_of_unlike_sites_e": {"Co1": -0.19, "Co2": -0.18, "Co3": -0.25}, "mean_basin_volumes_Å3": {"Y": 14.2, "Co": 12.7, "Cu": 11.8}}, "ground_state": {"method": "r²SCAN", "program": "our DFT code", "energy_above_hull_meV_per_atom": 29, "magnetic_order": "ferromagnetic"}, "run_times": {"this_property": ["Our DFT code, r²SCAN single point with Bader charges (19 atoms, 400 k-points, spin-polarised): 49 s on 16 vCPUs (AMD EPYC)."]}}